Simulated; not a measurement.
{"formula": "SiC", "space_group": "P6_3mc", "property": "a dopant's or impurity's charge states, levels and formation energy", "of": {"defect": "Mg on C's site", "site": ["C", "2a", 0, 0, 0.1874]}, "series": ["Guests on C's site in SiC (P6_3mc)", "Mg on C's site in different crystals"], "results": {"r²SCAN": {"method": {"name": "r²SCAN supercell at one k-point, searched from several starting structures in PBEsol, corrected for its size, and set against HSE06's band edges, with the energies of the states that are stable or nearly so from a larger supercell of 184 atoms", "program": "VASP 6.6.1 for the supercells and the alignment of the band edges, and our DFT code for the host's permittivities, gap in HSE06 and competing phases, with our own scripts for the search, the relaxations and the size correction", "known_error": "As it's run here, against 16 measured levels of s and p elements on a site (12 in Si or Ge), this method was 0.09 eV off on average, or 7% of the gap (34% at worst), where guessing mid-gap is 31% off. That passed our mark. It gave no value for 2 more. The tests of the method as it's run here weren't blind: the calculation, and our rules for which values count, were refined after results on those cases had been seen, though nothing was fitted to them. Formation energies were checked only for 8 interstitial 3d metals in Si, and were 0.43 eV (16%) from measured ones on average, and mostly too low.", "formation_energies": "They are VASP's, all lowered by 0.02 eV, which is our DFT code's difference from it on single points at a charge of +2, each with its own elements. That is because VASP's PAW files here are lighter."}, "values": {"host_band_gap_in_HSE06_eV": 3.14, "stable_charges": [4, 3, 2, 0], "further_charges_may_be_stable": true, "transition_levels": [{"charges": "+4/+3", "above_valence_band_eV": 0.79, "below_conduction_band_eV": 2.35}, {"charges": "+3/+2", "above_valence_band_eV": 1.3, "below_conduction_band_eV": 1.83}, {"charges": "+2/0", "above_valence_band_eV": 1.93, "below_conduction_band_eV": 1.2}], "formation_energy_with_fermi_level_at_valence_band_top_eV": {"+4": 2.99, "+3": 3.78, "+2": 5.09, "+1": 7.1, "0": 8.96, "-1": 12.32, "-2": 15.63}, "formation_energy_with_fermi_level_in_mid_gap_eV": 8.23, "growth_for_these_energies": {"favours_the_defect": "most", "chemical_potentials_from_elements_at_0_K_eV": {"Mg": -0.31, "C": -0.59}, "in_equilibrium_with": ["elemental Si", "solid Mg₂Si from the Materials Project"]}, "unpaired_electrons": {"+4": 0, "+3": 1, "+2": 2, "0": 0}}, "bader_charges": {"method": "Bader's partition of r²SCAN's density in our DFT code, on VASP's structures and spins, in units of e. They are usually much smaller than formal charges.", "by_the_cell's_charge": {"+4": {"guest": 1.57, "atom_that_it_replaces": -2.89, "nearest_neighbours": [{"element": "Si", "count": 3, "mean_charge": 2.51, "in_the_perfect_crystal": 2.89}, {"element": "C", "count": 3, "mean_charge": -2.89, "in_the_perfect_crystal": -2.89}]}, "+3": {"guest": 1.6, "atom_that_it_replaces": -2.89, "nearest_neighbours": [{"element": "Si", "count": 3, "mean_charge": 2.32, "in_the_perfect_crystal": 2.89}, {"element": "C", "count": 3, "mean_charge": -2.89, "in_the_perfect_crystal": -2.89}]}, "+2": {"guest": 1.57, "atom_that_it_replaces": -2.89, "nearest_neighbours": [{"element": "Si", "count": 4, "mean_charge": 2.14, "in_the_perfect_crystal": 2.89}, {"element": "C", "count": 3, "mean_charge": -2.93, "in_the_perfect_crystal": -2.89}]}, "0": {"guest": 1.62, "atom_that_it_replaces": -2.89, "nearest_neighbours": [{"element": "Si", "count": 3, "mean_charge": 1.66, "in_the_perfect_crystal": 2.89}, {"element": "C", "count": 3, "mean_charge": -2.83, "in_the_perfect_crystal": -2.89}]}}}, "second_code": {"method": "Our DFT code repeated the stable states in r²SCAN as single points on VASP's structures and spins, with its own PAW files and its own energies of the elements. It then searched each for a lower electronic state, with the spin free and the atoms held. The structures, the band edges, any change in a larger supercell and any hydrogen-like estimate are taken from the first calculation, so those aren't checked.", "levels_above_valence_band": {"(+4/+3)": {"VASP_eV": 0.79, "dft_eV": 0.82, "difference_as_percent_of_the_gap": 0.9}, "(+3/+2)": {"VASP_eV": 1.3, "dft_eV": 1.32, "difference_as_percent_of_the_gap": 0.5}, "(+2/0)": {"VASP_eV": 1.93, "dft_eV": 1.94, "difference_as_percent_of_the_gap": 0.3}}, "formation_energy_from_the_elements_in_mid_gap": {"VASP_eV": 8.53, "dft_eV": 8.51, "difference_as_percent": -0.3}, "search_by_charge": {"+4": "It found no state more than 0.05 eV lower.", "+3": "It found no state more than 0.05 eV lower.", "+2": "It found no state more than 0.05 eV lower.", "0": "It found no state more than 0.05 eV lower."}}, "g0w0": {"method": "Our DFT code ran G₀W₀ from r²SCAN, without spin–orbit coupling, on the host's own cell, with a k-mesh of 6×6×2, and on the defect's closed shells, with the supercell's 96 sites and one k-point. A closed shell's quasiparticle gives the level with the atoms held, and our own code corrects that for the cell's size, taking its charge as a point. VASP's energy of the relaxation that follows is added where an electron leaves, and subtracted where one arrives. A level that takes several electrons at once is the mean of its steps. These levels weren't converged in the cell's size or checked against measurements, and a d or f level can depend strongly on the functional from which G₀W₀ starts.", "host's_gap_eV": 3.47, "levels": {"(+4/+3)": {"r²SCAN's_level_as_percent_of_HSE06's_gap": 25, "G₀W₀'s_level_above_its_valence_band_eV": 0.81, "as_percent_of_its_gap": 24, "steps": [{"from_charge": 4, "to_charge": 3, "G₀W₀'s_level_with_the_atoms_held_eV": 1.1, "r²SCAN's_relaxation_energy_eV": 0.34, "further_fall_to_the_orientation_as_found_eV": 0.13, "note": "That relaxation is to the final state as relaxed again from its copy nearest the initial structure. The further fall is probably an artefact of this supercell and its k-point. It enters the level as a relaxation does, since the larger supercell's change counts from the orientation as found.", "change_in_a_larger_supercell_eV": 0.19}]}}}}, "HSE06": {"method": {"name": "HSE06 supercell at one k-point, with the atoms relaxed from where r²SCAN left them after a search in PBEsol, and corrected for its size, with r²SCAN's changes of energy in a larger supercell of 184 atoms", "program": "Our DFT code, after the semilocal runs in VASP 6.6.1, with our own scripts for the search, the relaxations and the size correction", "known_error": "As it's run here, against 18 measured levels of s and p elements on a site (13 in Si or Ge), this method was 0.08 eV off on average, or 9% of the gap (36% at worst), and mostly too high, where guessing mid-gap is 32% off. That passed our mark. The tests of the method as it's run here weren't blind: the calculation, and our rules for which values count, were refined after results on those cases had been seen, though nothing was fitted to them."}, "values": {"host_band_gap_eV": 3.14, "stable_charges": [4, 3, 2, 0], "further_charges_may_be_stable": true, "transition_levels": [{"charges": "+4/+3", "above_valence_band_eV": 0.74, "below_conduction_band_eV": 2.4}, {"charges": "+3/+2", "above_valence_band_eV": 1.23, "below_conduction_band_eV": 1.91}, {"charges": "+2/0", "above_valence_band_eV": 1.83, "below_conduction_band_eV": 1.3}]}}, "DD-RSH-CAM": {"method": {"name": "DD-RSH-CAM supercell at one k-point, with the atoms relaxed from where r²SCAN left them after a search in PBEsol, and corrected for its size, with r²SCAN's changes of energy in a larger supercell of 184 atoms", "program": "Our DFT code, after the semilocal runs in VASP 6.6.1, with our own scripts for the search, the relaxations and the size correction", "known_error": "As it's run here, against 16 measured levels of s and p elements on a site (13 in Si or Ge), this method was 0.10 eV off on average, or 10% of the gap (42% at worst), and mostly too high, where guessing mid-gap is 31% off. That passed our mark. It gave no value for 2 more. The tests of the method as it's run here weren't blind: the calculation, and our rules for which values count, were refined after results on those cases had been seen, though nothing was fitted to them."}, "values": {"host_band_gap_eV": 3.34, "stable_charges": [4, 3, 2, 0], "further_charges_may_be_stable": true, "transition_levels": [{"charges": "+4/+3", "above_valence_band_eV": 0.89, "below_conduction_band_eV": 2.45}, {"charges": "+3/+2", "above_valence_band_eV": 1.38, "below_conduction_band_eV": 1.96}, {"charges": "+2/0", "above_valence_band_eV": 1.96, "below_conduction_band_eV": 1.38}]}}}, "formation_energy_from_the_elements_in_mid_gap": {"about": "The guest comes from its element at 0 K, and any atom that it replaces returns to its own, so no compound limits their chemical potentials. The Fermi level is in the middle of HSE06's gap, and each method has its own lowest charge there. The elements have r²SCAN's structures and magnetic orders in each method, but for weak moments and moves worth under 0.05 eV, and any change that r²SCAN found in a larger supercell is added in each. Unless it's noted otherwise, the r²SCAN and rev-vdW-DF2 values are VASP's, shifted by our DFT code's difference from it on single points in r²SCAN. The HSE06 value comes from the same code and supercells as its levels, with no dispersion forces. The rev-vdW-DF2 value comes from single points in VASP on r²SCAN's structures and spins, at each charge within 0.5 eV of the lowest in r²SCAN. HSE06's and rev-vdW-DF2's formation energies haven't been checked against measurements.", "r²SCAN": {"program": "VASP, shifted towards our DFT code", "charge": 2, "energy_eV": 8.51}, "HSE06": {"program": "our DFT code", "charge": 2, "energy_eV": 8.68, "by_charge_with_fermi_level_at_valence_band_top_eV": {"+4": 3.57, "+3": 4.31, "+2": 5.54, "0": 9.21}}, "rev-vdW-DF2": {"program": "VASP, shifted towards our DFT code", "charge": 2, "energy_eV": 8.45}, "agreement": {"on_the_sign": "they agree", "spread_eV": 0.23, "spread_as_percent_of_the_mean_size": 3}}, "explaining_quantities": {"about": "These are for the first supercell, and the charges that came out stable, except those whose energy is only an estimate. Each functional relaxes from the last one's structure, and stops once it's predicted to gain under 8 meV more (16 in r²SCAN, after its first step), so distances may be a few hundredths of an Å off its own minimum, or still the last one's. One k-point can split bonds that should be equal, by as much as 6% for a soft centre in a narrow gap, and so a splitting of that size doesn't show a real distortion. A guest's move off its site may be false too. Orbitals are Kohn–Sham ones at the supercell's one k-point, which misses the band edges, and count from that functional's own valence-band top with no correction for the cell's charge, so they aren't transition levels. The nearest atoms needn't all be bonded.", "host_band_edges_on_r²SCAN's_structure_with_the_mean_potentials_aligned": {"r²SCAN": {"valence_band_top_eV": 0.0, "conduction_band_bottom_eV": 2.61}, "HSE06": {"valence_band_top_eV": -0.48, "conduction_band_bottom_eV": 2.66}}, "host_static_permittivity_in_r²SCAN_principal_values": [9.8, 9.8, 10.4], "r²SCAN": {"moments_and_shares": "within VASP's atomic spheres", "nearest_atoms_of_the_replaced_atom_Å": {"Si": [1.89, 1.89, 1.89, 1.89]}, "by_charge": {"+4": {"nearest_atoms_Å": {"C": [2.12, 2.47, 2.49], "Si": [2.38, 2.42, 2.43]}, "guest_off_its_site_Å": 1.04, "largest_move_of_a_host_atom_Å": 1.06, "the_cell's_moment_μB": 0, "highest_filled_orbital": {"eV": -0.38, "percent_on_the_guest": 0}, "lowest_empty_orbital": {"eV": 1.61, "percent_on_the_guest": 7}}, "+3": {"nearest_atoms_Å": {"C": [2.15, 2.53, 2.56], "Si": [2.35, 2.37, 2.38]}, "guest_off_its_site_Å": 0.99, "largest_move_of_a_host_atom_Å": 1.06, "the_cell's_moment_μB": 1, "moment_on_the_guest_μB": 0.05, "highest_filled_orbital": {"eV": 0.98, "percent_on_the_guest": 8}, "lowest_empty_orbital": {"eV": 1.91, "percent_on_the_guest": 8}}, "+2": {"nearest_atoms_Å": {"Si": [2.28, 2.42, 2.42, 2.43], "C": [2.52, 2.53, 2.54]}, "guest_off_its_site_Å": 0.75, "largest_move_of_a_host_atom_Å": 1.14, "the_cell's_moment_μB": 2, "moment_on_the_guest_μB": 0.1, "highest_filled_orbital": {"eV": 1.33, "percent_on_the_guest": 9}, "lowest_empty_orbital": {"eV": 2.27, "percent_on_the_guest": 8}}, "0": {"nearest_atoms_Å": {"C": [2.09, 2.1, 2.11], "Si": [2.25, 2.25, 2.27, 2.57, 2.57, 2.59]}, "guest_off_its_site_Å": 1.36, "largest_move_of_a_host_atom_Å": 0.49, "the_cell's_moment_μB": 0, "highest_filled_orbital": {"eV": 1.16, "percent_on_the_guest": 4}, "lowest_empty_orbital": {"eV": 2.93, "percent_on_the_guest": 6}}}}, "HSE06": {"moments_and_shares": "Hirshfeld's and Voronoi's, in our DFT code", "nearest_atoms_of_the_replaced_atom_Å": {"Si": [1.89, 1.89, 1.89, 1.89]}, "by_charge": {"+4": {"nearest_atoms_Å": {"C": [2.12, 2.46, 2.47], "Si": [2.39, 2.44, 2.44]}, "guest_off_its_site_Å": 1.05, "largest_move_of_a_host_atom_Å": 1.06, "the_cell's_moment_μB": 0, "highest_filled_orbital": {"eV": -0.38, "percent_on_the_guest": 0}, "lowest_empty_orbital": {"eV": 2.26, "percent_on_the_guest": 10}}, "+3": {"nearest_atoms_Å": {"C": [2.15, 2.52, 2.54], "Si": [2.37, 2.38, 2.39]}, "guest_off_its_site_Å": 1.0, "largest_move_of_a_host_atom_Å": 1.06, "the_cell's_moment_μB": 1, "moment_on_the_guest_μB": 0.11, "highest_filled_orbital": {"eV": 1.19, "percent_on_the_guest": 11}, "lowest_empty_orbital": {"eV": 2.47, "percent_on_the_guest": 10}}, "+2": {"nearest_atoms_Å": {"Si": [2.28, 2.43, 2.44, 2.44], "C": [2.53, 2.53, 2.54]}, "guest_off_its_site_Å": 0.75, "largest_move_of_a_host_atom_Å": 1.14, "the_cell's_moment_μB": 2, "moment_on_the_guest_μB": 0.25, "highest_filled_orbital": {"eV": 1.47, "percent_on_the_guest": 13}, "lowest_empty_orbital": {"eV": 2.81, "percent_on_the_guest": 11}}, "0": {"nearest_atoms_Å": {"C": [2.09, 2.1, 2.11], "Si": [2.27, 2.27, 2.28, 2.56, 2.57, 2.59]}, "guest_off_its_site_Å": 1.35, "largest_move_of_a_host_atom_Å": 0.5, "the_cell's_moment_μB": 0, "highest_filled_orbital": {"eV": 1.26, "percent_on_the_guest": 6}, "lowest_empty_orbital": {"eV": 3.49, "percent_on_the_guest": 1}}}}, "DD-RSH-CAM": {"moments_and_shares": "Hirshfeld's and Voronoi's, in our DFT code", "nearest_atoms_of_the_replaced_atom_Å": {"Si": [1.89, 1.89, 1.89, 1.89]}, "by_charge": {"+4": {"nearest_atoms_Å": {"C": [2.12, 2.46, 2.47], "Si": [2.39, 2.44, 2.44]}, "guest_off_its_site_Å": 1.06, "largest_move_of_a_host_atom_Å": 1.06, "the_cell's_moment_μB": 0, "highest_filled_orbital": {"eV": -0.39, "percent_on_the_guest": 0}, "lowest_empty_orbital": {"eV": 2.54, "percent_on_the_guest": 10}}, "+3": {"nearest_atoms_Å": {"C": [2.14, 2.52, 2.54], "Si": [2.37, 2.38, 2.4]}, "guest_off_its_site_Å": 1.0, "largest_move_of_a_host_atom_Å": 1.06, "the_cell's_moment_μB": 1, "moment_on_the_guest_μB": 0.11, "highest_filled_orbital": {"eV": 1.21, "percent_on_the_guest": 11}, "lowest_empty_orbital": {"eV": 2.72, "percent_on_the_guest": 10}}, "+2": {"nearest_atoms_Å": {"Si": [2.28, 2.43, 2.44, 2.44], "C": [2.53, 2.53, 2.54]}, "guest_off_its_site_Å": 0.75, "largest_move_of_a_host_atom_Å": 1.14, "the_cell's_moment_μB": 2, "moment_on_the_guest_μB": 0.24, "highest_filled_orbital": {"eV": 1.49, "percent_on_the_guest": 13}, "lowest_empty_orbital": {"eV": 3.05, "percent_on_the_guest": 11}}, "0": {"nearest_atoms_Å": {"C": [2.09, 2.1, 2.1], "Si": [2.27, 2.27, 2.28, 2.56, 2.56, 2.58]}, "guest_off_its_site_Å": 1.36, "largest_move_of_a_host_atom_Å": 0.5, "the_cell's_moment_μB": 0, "highest_filled_orbital": {"eV": 1.28, "percent_on_the_guest": 6}, "lowest_empty_orbital": {"eV": 3.71, "percent_on_the_guest": 1}}}}}, "structure": {"host": {"relaxed_in": "r²SCAN", "relaxed_by": "our DFT code", "cell": {"a": 3.078, "c": 10.077}, "sites": [["Si", "2a", 0, 0, 0], ["Si", "2b", "1/3", "2/3", 0.2501], ["C", "2a", 0, 0, 0.1874], ["C", "2b", "1/3", "2/3", 0.4381]], "starting_structure": "a calculated one from the Alexandria database"}, "defect_in_r²SCAN": {"supercell_vectors_Å": [[0.0, 0.0, 10.077], [9.233, 5.331, 0.0], [0.0, 10.662, 0.0]], "the_16_nearest_atoms_from_the_guest_by_charge_Å": {"+4": [["C", 0.88, 0.52, -1.86], ["Si", -0.72, -0.4, -2.24], ["Si", 1.11, -1.49, 1.55], ["Si", -0.75, 1.71, 1.55], ["C", 2.34, -0.38, 0.7], ["C", 0.83, 2.24, 0.7], ["Si", 2.45, -0.41, -1.23], ["Si", 0.86, 2.34, -1.23], ["C", -0.66, -2.18, -1.85], ["Si", -2.24, -1.28, 1.39], ["C", -2.23, 0.54, -1.85], ["Si", 2.41, 1.41, 1.37], ["C", 0.87, -3.08, 0.71], ["C", -2.25, 2.31, 0.7], ["Si", 0.89, -3.05, -1.2], ["Si", -2.21, 2.31, -1.2]], "+3": [["C", -0.91, 0.59, -1.86], ["Si", -1.09, -1.42, 1.52], ["Si", 0.69, -0.32, -2.25], ["Si", 0.76, 1.69, 1.49], ["C", -2.41, -0.31, 0.69], ["C", -0.86, 2.31, 0.69], ["Si", -2.48, -0.33, -1.22], ["Si", 2.18, -1.17, 1.38], ["Si", -0.89, 2.4, -1.22], ["C", 0.63, -2.1, -1.85], ["C", 2.21, 0.61, -1.86], ["Si", -2.44, 1.47, 1.35], ["C", -0.93, -3.06, 0.7], ["Si", -0.93, -2.98, -1.19], ["C", 2.24, 2.43, 0.7], ["Si", 2.18, 2.39, -1.19]], "+2": [["Si", -0.01, -0.02, -2.28], ["Si", -0.02, 1.92, 1.47], ["Si", 1.66, -0.98, 1.47], ["Si", -1.68, -0.98, 1.47], ["C", 1.54, 0.88, -1.79], ["C", -1.55, 0.88, -1.79], ["C", -0.01, -1.8, -1.79], ["C", 1.55, 2.68, 0.76], ["C", 3.1, -0.01, 0.76], ["C", -1.58, 2.69, 0.76], ["C", -3.13, -0.01, 0.76], ["C", 1.54, -2.72, 0.76], ["C", -1.57, -2.72, 0.76], ["Si", 1.52, 2.68, -1.13], ["Si", 3.08, -0.03, -1.13], ["Si", -1.54, 2.67, -1.13]], "0": [["C", -0.37, 0.22, -2.05], ["C", -0.4, 2.01, 0.46], ["C", -1.95, -0.66, 0.46], ["Si", -0.43, -1.8, 1.27], ["Si", 1.37, 1.26, 1.28], ["Si", 1.39, -0.8, -1.61], ["Si", -1.99, -0.68, -1.48], ["Si", -0.4, 2.07, -1.48], ["Si", -2.02, 1.16, 1.13], ["Si", 2.26, -1.3, 0.88], ["C", 2.74, 2.14, 0.44], ["C", -0.48, -3.45, 0.44], ["C", -0.48, -1.57, 3.1], ["C", 1.12, 1.2, 3.1], ["C", 2.76, 0.28, -2.17], ["C", 1.13, -2.53, -2.17]]}}}, "notes": {"on all the methods": ["Charges from +4 to −2 were calculated, in a supercell of 96 atoms whose images lie 10.1 Å apart. There, at one mean-value k-point, away from Γ, VASP relaxed 154 defect structures with PBEsol, and then, with r²SCAN, the best at each charge that the defect held. A relaxation stops, often at its first step in the second functional, once it is predicted to gain under 4 meV more in the first or 8 meV in the second (16 after its first step), and that gain is counted. One that runs out of steps may have up to 50 meV left. The size correction (after Kumagai and Oba) uses a static permittivity of 9.8 to 10.4 by axis. Of the structures in PBEsol, 68 began from random distortions on the reported site, at charges of +4, +3, +2, +1, 0, −1 and −2. Where PBEsol left other forms near the best there, the lowest few were relaxed in r²SCAN too. Last, six in PBEsol began from the best structure of a nearby charge. That stage, with its finds carried to nearby charges, lowered the first supercell's own state by 0.13 eV at +3, 0.36 eV at +2 and 0.12 eV at 0. Each of two sites of C had its own search through the charges. The numbers here are for the site C1, on which the defect costs least in r²SCAN, to within 0.05 eV, at a charge of 0.", "The levels on the other site are only for information, and are from r²SCAN's energies in the first supercell, counted from HSE06's valence-band top. On C2 it costs 0.55 eV more in mid-gap, and has (+4/+3) at 0.71 eV; (+3/+2) at 1.10 eV; (+2/+1) at 1.62 eV; (+1/0) at 1.97 eV; (0/−1) at 2.82 eV.", "No charge more positive than +4 was calculated, though it may reach one, so a level may be missing, and the formation energy too high.", "Only the nearest neighbours are listed, so longer bonds may be left out.", "An element's sites are numbered in the order in which the structure lists them.", "Every value leaves out spin–orbit coupling, which in r²SCAN hardly changes the host's gap.", "The host was relaxed with its symmetry kept. On a coarser k-mesh that both codes took, VASP's gap with the supercell's PAW files differs from our DFT code's in HSE06 by +0.004 eV (+0.1%), and in DD-RSH-CAM by +0.027 eV (+0.8%).", "DD-RSH-CAM's share of exact exchange comes from the electronic permittivity in r²SCAN, and wasn't made self-consistent. Fitted to the screening in the random-phase approximation on r²SCAN's bands, its inverse range is 1.45 Å⁻¹.", "The search can still miss a lower structure. In 91 settled defects of a random sample, twelve further random starting structures at each charge that they held lowered the least energy at some Fermi level by over 0.1 eV in 11, in r²SCAN's first supercell. The median of those falls was 0.4 eV (17% of the gap), and the largest 1.9 eV. Counting unstable charges too, 27 of 424 states fell by over 0.1 eV. This record's values include no such further random structures.", "At a charge of +3, +2 and 0, the stage with random starts replaced the search's earlier state, for a gain of under 0.5 eV. That earlier state didn't go on to any larger supercell or hybrid, where it could be the lower. ", "To scale any error here, 0.1 eV is 3.2% of this crystal's gap in HSE06. The tests and other runs of ours that the methods' notes cite mostly used earlier builds of the programs."], "on r²SCAN": ["Aligned by the mean electrostatic potential, HSE06's valence-band top lies 0.48 eV below r²SCAN's, and its conduction-band bottom 0.05 eV above r²SCAN's, whose gap is 2.61 eV with the supercell's settings. Unless it is said below, a deep level stays put while those edges move, so its depth changes by that edge's shift.", "With r²SCAN, VASP also relaxed the states that are stable or nearly so in a larger supercell, of 184 atoms whose images lie 13.0 Å apart, and corrected them likewise. That changed their energies by −0.29 eV at +4, −0.10 eV at +3, −0.06 eV at +2, 0.00 eV at +1, +0.04 eV at 0 and −0.02 eV at −1. The results include those changes, while the structures and the relaxation that follows a capture are the first cell's. Any other charge takes the change of the nearest one that was repeated. Counting from the valence-band top, the first cell alone gave (+4/+3) at 0.61 eV; (+3/+2) at 1.26 eV; (+2/0) at 1.88 eV. A still larger cell might move (+4/+3) by up to as much again, either way.", "The level (+2/0) takes more than one electron at once, but there the charge +1 lies 0.08 eV higher, so near that a negative U isn't shown. No negative state was found to be stable in the gap (though the crossing (0/−1) lies only 0.23 eV inside the conduction band).", "At a charge of 0, it has 3 C at 2.10 Å and 3 Si at 2.26 Å, where C had 4 Si at 1.89 Å (of which 1 Si is now 2.75 Å away), and lies 1.4 Å off the site. At a charge of +2, with two unpaired electrons and 61% of the atoms' spin on three Si and one Mg, it has 4 Si at 2.28 to 2.43 Å and 3 C at 2.53 Å, where C had 4 Si at 1.89 Å, and lies 0.8 Å off the site, and one Si atom has moved 1.1 Å away from the defect's site. At a charge of +3, with one unpaired electron and 49% of the atoms' spin on two Si, it has 3 C at 2.15 to 2.56 Å and 3 Si at 2.35 to 2.38 Å, where C had 4 Si at 1.89 Å (of which 1 Si is now 2.83 Å away), and lies 1.0 Å off the site, and one Si atom has moved 1.1 Å away from the defect's site. At a charge of +4, it has 3 C at 2.12 to 2.49 Å and 3 Si at 2.38 to 2.43 Å, where C had 4 Si at 1.89 Å (of which 1 Si is now 2.94 Å away), and lies 1.0 Å off the site, and one Si atom has moved 1.1 Å away from the defect's site.", "The atoms then move, by 4.0 amu^½ Å in mass-weighted distance, and give 0.64 eV to phonons, so the emission peaks at 1.20 eV. Of that relaxation, 0.10 eV is the correction for the cell's size, mostly for the ions' polarisation beyond it. The motion and its forces are only those within the cell. By the forces that set off that motion, the phonons' mean energy is 49 meV, and so the Huang–Rhys factor is 13. That makes the band 0.42 eV wide at half its height in the cold, and 0.48 eV at 300 K. The two states' parabolas cross 0.56 eV up, which is the classical barrier to capture without light. Any error in HSE06's gap passes into these energies. Stiff modes rule the phonons' mean energy, so the Huang–Rhys factor is a lower bound. In our tests of an earlier version of this method in GaN, emission peaks were 0.15 to 0.9 eV too low, or 4 to 26% of its gap.", "The size correction reaches 3.0 eV in the first supercell, so the energy at a charge of +4 and +3 is less sure. HSE06 often makes so wide a gap too narrow, by a few tenths of an eV or, in the widest, by over 2 eV, so levels may lie further from one edge or both than is given, and one just inside the true gap may be missed. The edges' error also passes into the formation energies of charged states, and of those with a shallow or localised carrier.", "The chemical potentials rest on energies at 0 K in r²SCAN, by our DFT code, of the elements, the host and any competing phases, each relaxed within its symmetry and searched for lower magnetic states in small cells. Those phases were picked from lists of known and predicted crystals by earlier calculations and learned potentials' estimates, so one may have been missed. Unmeasured cells that seem to be only the host with a little of the guest weren't counted."], "on HSE06": ["Our DFT code then relaxed the perfect cell and eight of the defect's structures in HSE06, on the same lattice. The perfect cell's atoms hardly moved. The valence-band top and the gap of 3.14 eV are HSE06's by our DFT code for the crystal's own cell, whose atoms were relaxed likewise, but on a k-mesh and with its symmetry kept. That hardly changed the gap.", "At each structure's end our DFT code searched for a lower electronic state, with the net spin free. The atoms were held in that search, so it can miss a state that is lower only once they have moved. For the states that count it found none more than 0.03 eV lower.", "With r²SCAN, VASP also relaxed the states that are stable or nearly so in a larger supercell, of 184 atoms whose images lie 13.0 Å apart, and corrected them likewise. That changed their energies by −0.29 eV at +4, −0.10 eV at +3, −0.06 eV at +2, 0.00 eV at +1, +0.04 eV at 0 and −0.02 eV at −1. HSE06 wasn't run in that cell, and its energies at those charges are given the same changes. A still larger cell might move a level by up to as much again, either way. Any other charge takes the change of the nearest one that was repeated.", "It takes more than one electron at once (negative U), and there the charge +1 lies 0.11 eV higher. No negative state was found to be stable in the gap (though the crossing (0/−1) lies only 0.18 eV inside the conduction band).", "Counting from the valence-band top, the study from r²SCAN's energies, in the same gap, has (+4/+3) at 0.79 eV; (+3/+2) at 1.30 eV; (+2/0) at 1.93 eV.", "At a charge of 0, it has 3 C at 2.10 Å and 3 Si at 2.27 Å, where C had 4 Si at 1.89 Å (of which 1 Si is now 2.74 Å away), and lies 1.4 Å off the site. At a charge of +2, with two unpaired electrons and 57% of the atoms' spin on three Si and one Mg, it has 4 Si at 2.28 to 2.44 Å and 3 C at 2.53 Å, where C had 4 Si at 1.89 Å, and lies 0.7 Å off the site, and one Si atom has moved 1.1 Å away from the defect's site. At a charge of +3, with one unpaired electron and 54% of the atoms' spin on two Si and one Mg, it has 3 C at 2.15 to 2.54 Å and 3 Si at 2.37 to 2.39 Å, where C had 4 Si at 1.89 Å (of which 1 Si is now 2.84 Å away), and lies 1.0 Å off the site, and one Si atom has moved 1.1 Å away from the defect's site. At a charge of +4, it has 3 C at 2.12 to 2.47 Å and 3 Si at 2.39 to 2.44 Å, where C had 4 Si at 1.89 Å (of which 1 Si is now 2.95 Å away), and lies 1.1 Å off the site, and one Si atom has moved 1.1 Å away from the defect's site.", "At a charge of −2 it can rearrange, but the best such structure that was found misses being stable by 0.26 eV where it comes nearest: it has 3 C at 2.05 to 2.07 Å and 5 Si at 2.23 to 2.43 Å, where C had 4 Si at 1.89 Å (of which 1 Si is now 3.28 Å away), and lies 1.6 Å off the site.", "The defect's own relaxation in HSE06 gained 0.01 eV at +4, 0.01 eV at +3, 0.01 eV at +2, 0.01 eV at +1, 0.01 eV at 0, 0.01 eV at −1 and 0.01 eV at −2.", "The following capture's numbers are only for information, and aren't settled, since one of its two states isn't counted as stable. At a charge of 0 the defect can capture a hole from the valence-band top, which frees 1.72 eV. The atoms then move, by 1.9 amu^½ Å in mass-weighted distance, and give 0.54 eV to phonons, so the emission peaks at 1.18 eV. Of that relaxation, 0.09 eV is the correction for the cell's size, mostly for the ions' polarisation beyond it. The motion and its forces are only those within the cell. By the forces that set off that motion, the phonons' mean energy is 59 meV, and so the Huang–Rhys factor is 9.1. That makes the band 0.42 eV wide at half its height in the cold, and 0.47 eV at 300 K. The two states' parabolas cross 0.65 eV up, which is the classical barrier to capture without light. Any error in HSE06's gap passes into these energies. This capture is at the level (+1/0), 1.72 eV above the valence-band top and 1.42 eV below the conduction-band bottom. That isn't among the levels above, since the state at a charge of +1 misses being stable by 0.11 eV where it comes nearest. In that state, with one unpaired electron and 49% of the atoms' spin on two Si and one Mg, it has 3 C at 2.08 to 2.14 Å and 3 Si at 2.28 Å, where C had 4 Si at 1.89 Å (of which 1 Si is now 2.95 Å away), and lies 1.3 Å off the site.", "HSE06 often makes so wide a gap too narrow, by a few tenths of an eV or, in the widest, by over 2 eV, so levels may lie further from one edge or both than is given, and one just inside the true gap may be missed."], "on DD-RSH-CAM": ["Our DFT code then relaxed the perfect cell and eight of the defect's structures in DD-RSH-CAM, on the same lattice. The perfect cell's atoms hardly moved. The valence-band top and the gap of 3.34 eV are DD-RSH-CAM's by our DFT code for the crystal's own cell, whose atoms were relaxed likewise, but on a k-mesh and with its symmetry kept. That hardly changed the gap. DD-RSH-CAM's share of exact exchange falls from 100% at short range to 15% at long range, which is the inverse of the crystal's electronic permittivity, and is half way between at 0.3 Å.", "At each structure's end our DFT code searched for a lower electronic state, with the net spin free. The atoms were held in that search, so it can miss a state that is lower only once they have moved. For the states that count it found none more than 0.03 eV lower.", "With r²SCAN, VASP also relaxed the states that are stable or nearly so in a larger supercell, of 184 atoms whose images lie 13.0 Å apart, and corrected them likewise. That changed their energies by −0.29 eV at +4, −0.10 eV at +3, −0.06 eV at +2, 0.00 eV at +1, +0.04 eV at 0 and −0.02 eV at −1. DD-RSH-CAM wasn't run in that cell, and its energies at those charges are given the same changes. A still larger cell might move a level by up to as much again, either way. Any other charge takes the change of the nearest one that was repeated.", "As the Fermi level rises through the gap, the defect's charge goes from +4 to +3, then +2, then 0. (+4/+3) lies 0.89 eV above the valence-band top and 2.45 eV below the conduction-band bottom. (+3/+2) lies 1.38 eV above the valence-band top and 1.96 eV below the conduction-band bottom. (+2/0) lies 1.96 eV above the valence-band top and 1.38 eV below the conduction-band bottom. It takes more than one electron at once (negative U), and there the charge +1 lies 0.10 eV higher. No negative state was found to be stable in the gap (though the crossing (0/−1) lies only 0.07 eV inside the conduction band).", "Counting from the valence-band top, the study from r²SCAN's energies, in HSE06's gap of 3.1 eV, has (+4/+3) at 0.79 eV; (+3/+2) at 1.30 eV; (+2/0) at 1.93 eV.", "At a charge of 0, it has 3 C at 2.10 Å and 3 Si at 2.27 Å, where C had 4 Si at 1.89 Å (of which 1 Si is now 2.75 Å away), and lies 1.4 Å off the site. At a charge of +2, with two unpaired electrons and 56% of the atoms' spin on three Si and one Mg, it has 4 Si at 2.28 to 2.44 Å and 3 C at 2.53 Å, where C had 4 Si at 1.89 Å, and lies 0.7 Å off the site, and one Si atom has moved 1.1 Å away from the defect's site. At a charge of +3, with one unpaired electron and 54% of the atoms' spin on two Si and one Mg, it has 3 C at 2.14 to 2.54 Å and 3 Si at 2.37 to 2.40 Å, where C had 4 Si at 1.89 Å (of which 1 Si is now 2.84 Å away), and lies 1.0 Å off the site, and one Si atom has moved 1.1 Å away from the defect's site. At a charge of +4, it has 3 C at 2.12 to 2.47 Å and 3 Si at 2.39 to 2.44 Å, where C had 4 Si at 1.89 Å (of which 1 Si is now 2.96 Å away), and lies 1.1 Å off the site, and one Si atom has moved 1.1 Å away from the defect's site.", "The defect's own relaxation in DD-RSH-CAM gained 0.01 eV at +4, 0.01 eV at +3, 0.01 eV at +2, 0.01 eV at +1, 0.01 eV at 0, 0.01 eV at −1 and 0.01 eV at −2.", "The following capture's numbers are only for information, and aren't settled, since one of its two states isn't counted as stable. At a charge of 0 the defect can capture a hole from the valence-band top, which frees 1.86 eV. The atoms then move, by 1.9 amu^½ Å in mass-weighted distance, and give 0.53 eV to phonons, so the emission peaks at 1.33 eV. Of that relaxation, 0.09 eV is the correction for the cell's size, mostly for the ions' polarisation beyond it. The motion and its forces are only those within the cell. By the forces that set off that motion, the phonons' mean energy is 59 meV, and so the Huang–Rhys factor is 8.9. That makes the band 0.42 eV wide at half its height in the cold, and 0.46 eV at 300 K. The two states' parabolas cross 0.84 eV up, which is the classical barrier to capture without light. Any error in DD-RSH-CAM's gap passes into these energies. This capture is at the level (+1/0), 1.86 eV above the valence-band top and 1.48 eV below the conduction-band bottom. That isn't among the levels above, since the state at a charge of +1 misses being stable by 0.10 eV where it comes nearest. In that state, with one unpaired electron and 49% of the atoms' spin on two Si and one Mg, it has 3 C at 2.07 to 2.14 Å and 3 Si at 2.28 Å, where C had 4 Si at 1.89 Å (of which 1 Si is now 2.96 Å away), and lies 1.3 Å off the site."]}, "run_times": ["HSE06 single point, with a search for lower states, in our DFT code (96 atoms): 147 s on 8 vCPUs (AMD EPYC).", "HSE06 relaxation, with a search for lower states, in our DFT code, 2 runs (96 atoms): 65 to 823 s each on 8 vCPUs (AMD EPYC, Intel Xeon).", "HSE06 band edges of the host in our DFT code, 2 runs (8 atoms): 6 to 9 s each on 16 vCPUs (AMD EPYC).", "HSE06 relaxation of the host's own cell in our DFT code (8 atoms): 11 s on 8 vCPUs (AMD EPYC).", "HSE06 relaxation, with a search for lower states, in our DFT code, 8 runs (96 atoms): 12 to 21 s each on one H200.", "DD-RSH-CAM single point, with a search for lower states, in our DFT code (96 atoms): 237 s on 8 vCPUs (AMD EPYC).", "DD-RSH-CAM relaxation, with a search for lower states, in our DFT code, 2 runs (96 atoms): 75 to 821 s each on 8 vCPUs (AMD EPYC, Intel Xeon).", "DD-RSH-CAM band edges of the host in our DFT code, 2 runs (8 atoms): 7 to 9 s each on 16 vCPUs (AMD EPYC).", "DD-RSH-CAM relaxation of the host's own cell in our DFT code (8 atoms): 19 s on 8 vCPUs (AMD EPYC).", "DD-RSH-CAM relaxation, with a search for lower states, in our DFT code, 8 runs (96 atoms): 17 to 37 s each on one H200.", "HSE06 single point, with a search for lower states, in our DFT code (96 atoms): 18 s on one H200.", "DD-RSH-CAM single point, with a search for lower states, in our DFT code (96 atoms): 23 s on one H200.", "HSE06 single point of a reference in our DFT code, 2 runs (2 to 4 atoms): 15 to 16 s each on 8 vCPUs (AMD EPYC).", "r²SCAN single point, with a search for lower states, in our DFT code, 5 runs (96 atoms): 39 to 216 s each on 8 vCPUs (AMD EPYC, Intel Xeon).", "r²SCAN single point of a reference in our DFT code, 2 runs (2 to 4 atoms): 4 s each on 8 vCPUs (AMD EPYC).", "G₀W₀ of the host in our DFT code (8 atoms): 7 s on 16 vCPUs (AMD EPYC).", "G₀W₀ of a doped supercell in our DFT code (96 atoms): 40 s on 16 vCPUs (AMD EPYC)."]}